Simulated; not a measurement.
{"title": "HCl breaking the Si–O back bond of (*O)₂SiCl₂, with H₂O as the proton's relay, on α-quartz SiO₂(0001) with 9.7 geminal silanols per nm²", "sort": "cleavage of a back bond", "process": "chemical etching, by neutral molecules or atoms in a vacuum, with no ions, light or solvent", "equation": "(*O)₂SiCl₂ + HCl(g) + H₂O(g) → (*O)SiCl₃ + *OH + H₂O(g)", "notation": "A star marks an atom that is bound to the rest of the solid, a dot a dangling bond, and (g) one molecule or atom in the gas.", "surface": "α-quartz SiO₂(0001) with 9.7 geminal silanols per nm². On the reacting Si atom, Cl and Cl took the place of OH and OH.", "molecules": ["HCl, hydrogen chloride", "H₂O, water"], "series": [{"series": "A molecule breaks one of a surface atom's bonds (the etchant: HCl; the surface: α-quartz SiO₂(0001) with 9.7 geminal silanols per nm²; the site: 1; the bond: to *O (a back bond); the atom's end groups: Cl₂; the atom's bonds to the solid: 2)", "what_changes": "the proton's relay", "here": "H₂O"}, {"series": "A molecule breaks one of a surface atom's bonds (the etchant: HCl; the proton's relay: H₂O; the surface: α-quartz SiO₂(0001) with 9.7 geminal silanols per nm²; the site: 1; the bond: to *O (a back bond); the atom's bonds to the solid: 2)", "what_changes": "the atom's end groups", "here": "Cl₂"}, {"series": "A molecule breaks one of a surface atom's bonds (the etchant: HCl; the proton's relay: H₂O; the surface: α-quartz SiO₂(0001) with 9.7 geminal silanols per nm²; the site: 1; the atom's end groups at first: Cl₂; the kind of bond: one to the solid; the earlier steps' gas: HCl)", "what_changes": "the number of earlier steps on that atom", "here": "0, (*O)₂SiCl₂, bond to *O (a back bond)"}, {"series": "A molecule breaks one of a surface atom's bonds (the etchant: HX; the proton's relay: H₂O; the surface: α-quartz SiO₂(0001) with 9.7 geminal silanols per nm²; the site: 1; the bond: to *O (a back bond); the atom's end groups: X₂; the atom's bonds to the solid: 2)", "what_changes": "the halogen X", "here": "Cl"}], "method": {"slab": "The slab was cut from the bulk crystal, with five planes of Si. Its lowest layers are held at the bulk's places, and their cut bonds are capped with OH. Its top was annealed with the learned potential PET-MAD-S 1.6, and r²SCAN+rVV10 then chose among several forms. For this record DFT relaxed all but the 56 held atoms of the slab's 145 (Si₃₅H₂₆O₈₂Cl₂), in a periodic cell of 12.88 by 12.88 Å at 120° (1.44 nm²) that is 25 Å high. The cell's sides and the held atoms' places were set beforehand, with our DFT code, another plane-wave PAW code.", "dft": "Plane-wave PAW DFT in VASP 6.6.1, with a cutoff of 500 eV, the Γ point alone, Gaussian smearing of 0.01 eV and a dipole correction. Each gas is one molecule in a box, at the same cutoff. The PAW datasets are VASP's Cl_h, H_GW, O_GW_new and Si, whose projectors are applied in real space on slabs. Structures were converged on r²SCAN+rVV10's own forces, to 0.03 eV/Å unless a doubt says otherwise, by our optimiser, in which a learned potential only chooses the next point. Each energy is then a single point from a fresh start, with its total moment held at a whole number. Where a closed shell on a slab had orbitals that polarise easily, or a narrow gap, a start with opposed moments was tried too, and a triplet if that won, if the gap was narrow or, in r²SCAN+rVV10, if one atom had filled and empty levels close together. A molecule with a small gap was tried at other total moments. Other methods began from r²SCAN+rVV10's moments, and on a slab kept an open shell's total. The lowest state is given, and that search can miss a lower one. The values in HSE06-D3(BJ), rev-vdW-DF2 and RPBE are such single points on r²SCAN+rVV10's structures, and not those methods' own minima or saddles. RPBE has no dispersion term, so can put a state that dispersion binds, as it does a large adsorbed molecule, far too high. Short launches in RPBE start each run, seed its spins, and print the charges of r²SCAN+rVV10's orbitals, which they then hold still. Their energies and forces, of which VASP can warn, aren't used. HSE06's exact exchange is on VASP's coarser grid (PRECFOCK = Fast), which by an estimate puts about 1% of such cases off by 0.02 to 0.05 eV, or over 10% of a small value.", "search": "Paths were searched with the potential PET-MAD (PET-MAD-S 1.6, learned from r²SCAN without spin), with D3(BJ) added. From 2 choices of reacting atoms it relaxed 167 poses with the bonds half made, tried to climb from 20 of them to saddles, and drove the bonds from 16 other starts, and found 11 paths, repeats included. 3 of the lowest paths were then tried in DFT. The record gives one that runs downhill from the gas if there is one, and otherwise the lowest, preferring those without side reactions. Each saddle has a negative curvature in DFT, and was followed down on both sides. A lower path, or another reaction altogether, may exist. Any barrier between the gas and the path's start wasn't searched for in DFT. Beside those counts, a second search from 31 new starts, with another learned potential, offered DFT no further path. The lowest product was also sought by a second search, from new starts. Adsorbed forms were then sought again, by 236 relaxations on PET-MAD, this time also keeping those in which a proton passes to a base. DFT relaxed 1 of the new forms.", "clusters": "A value “on a cluster” is the slab's in HSE06-D3(BJ), plus the named method's less HSE06-D3(BJ)'s on H7Cl3O3Si2, which is cut from each structure around the reacting atoms, with H on its 4 cut bonds. A gas is its own cluster. Those runs are PySCF's, all-electron and scalar-relativistic (X2C), with density fitting and no counterpoise correction. The functionals are in x2c-TZVPPall with added diffuse functions, and the VV10 and rVV10 terms are evaluated on densities that were converged without them. CCSD(T) is on restricted Hartree–Fock orbitals in x2c-TZVPPall, with a frozen core, and without the empty natural orbitals that MP2 and HSE06 hardly fill. MP2 adds those orbitals and the step to x2c-QZVPPall with diffuse functions, without extrapolating. Whatever the cluster leaves out, such as most of a molecule's binding by dispersion, stays the hybrid's. As a test of the cut, the change from r²SCAN+rVV10 to HSE06-D3(BJ) in the barrier differs by 0.04 eV between cluster and slab, or 2% of that value. In six steps of deposition, ωB97M-V's values on a cluster lay a mean 0.07 eV (6%) from its values on the whole slab in our DFT code, mostly binding more, and 0.19 eV (25%) for one adsorption.", "zero_point_terms": "They are harmonic, from the vibrations of 11 atoms at and around the reacting bonds, with all the others held. DFT's are from central differences of 0.03 Å, which soften the turning of an X–H, so that a free H₂'s or HF's reads up to about 200i cm⁻¹. "}, "known_errors": ["Where 17 saddles from the same search were set against experiments, mostly for small molecules on silicon and metals, r²SCAN+rVV10's energy from the gas was off by 0.38 eV on average (70% of their mean size), and too low in 16. Against seven measured activation energies of eliminations from silanes, halodisilanes and germanes in the gas, r²SCAN+rVV10 with zero-point terms was off by 0.18 eV on average (8%), and missed our mark on the changes between like reactions (0.28 eV off, or about 100% of their mean size). On those molecules ωB97M-V (7%) and CCSD(T) (5%) met our marks. The highest step of one atom's removal didn't predict the measured activation energies of eight whole etches of Si and SiO₂, and missed our mark. Three of those, all by halogens or their atoms, had a stage for which no path to a stable product was found, and the other five were off by 0.8 eV on average (about 80%). These checks, and any counts of repeated searches, are from calculations in our DFT code, another code. The quickest 26 of 28 steps that were searched afresh in both codes had the same sort of outcome, though in one a search found only a part of the path. Their r²SCAN+rVV10 barriers and other energies differed by a mean 0.018 eV (under 2%), and by at most 0.05 eV but for two reaction energies (0.13 and 0.28 eV), whose searches probably found different products. The other 2 weren't compared.", "In a random 44 steps with a whole barrier, a harder search from another seed moved that by a mean 0.04 eV (3%), and lowered no highest saddle by over 0.05 eV, but in two it found only a barrier 0.3 or 0.5 eV (5 or 48%) higher. Of eight with a partial or stray path, it lowered one by 1.05 eV (75% of those barriers' mean). Of 11 with no barrier, it gave a saddle in one. ", "Energies are electronic ones, extrapolated to no smearing, with no zero-point, thermal or entropy terms and no spin–orbit coupling. They hold for this slab and coverage, and the slab's size wasn't varied for this case.", "A lower adsorbed form may still lie nearby. "], "doubts": ["Some of these results are doubtful; see the notes after them."], "reacting_bonds": {"mechanism_searched": "The reacting Si atom gains Cl, and the O atom from which it parts gains H. The proton goes by way of H₂O, which takes it and gives up one of its own.", "site_and_mechanism": "by a relay", "bonds_to_form": ["Si85–Cl146", "O148–H147", "O77–H149"], "bonds_to_break": ["Cl146–H147", "O148–H149", "Si85–O77"]}, "outcome": "Two saddles were found on the path.", "values": [{"quantity": "barrier", "definition": "The energy of saddle 2 less that of the adsorbed complex. It's the path's largest rise from a minimum to a later saddle. The path itself starts 0.11 eV above the latter, and no barrier between those two was calculated.", "eV": {"r²SCAN+rVV10": 2.08, "CCSD(T) on a cluster": 2.24, "HSE06-D3(BJ)": 2.17, "rev-vdW-DF2": 2.11, "RPBE": 2.77, "ωB97M-V on a cluster": 2.14}, "agreement": "The slab's 3 methods with dispersion span 0.09 eV, or 4% of r²SCAN+rVV10's value.", "zero_point_term_to_add_eV": {"r²SCAN+rVV10": 0.02}}, {"quantity": "saddle's energy from the gas", "definition": "The energy of saddle 2 less that of the reactants apart. It's negative where the saddle lies below the gas's level.", "eV": {"r²SCAN+rVV10": 1.04, "CCSD(T) on a cluster": 1.48, "HSE06-D3(BJ)": 1.23, "rev-vdW-DF2": 1.16, "RPBE": 2.42, "ωB97M-V on a cluster": 1.3}, "agreement": "The slab's 3 methods with dispersion agree on the sign, and span 0.19 eV, or 18% of r²SCAN+rVV10's value. RPBE, without dispersion, has the same sign as r²SCAN+rVV10.", "zero_point_term_to_add_eV": {"r²SCAN+rVV10": 0.17}}, {"quantity": "reverse barrier", "definition": "The energy of saddle 2 less that of the path's end. It's the largest such rise on the way back from the path's end.", "eV": {"r²SCAN+rVV10": 1.16, "CCSD(T) on a cluster": 1.32, "HSE06-D3(BJ)": 1.21, "rev-vdW-DF2": 1.17, "RPBE": 1.78, "ωB97M-V on a cluster": 1.24}, "agreement": "The slab's 3 methods with dispersion span 0.05 eV, or 4% of r²SCAN+rVV10's value.", "zero_point_term_to_add_eV": {"r²SCAN+rVV10": -0.01}}, {"quantity": "adsorption energy", "definition": "The energy of the adsorbed complex less that of the reactants apart. It's negative where the gas binds, and includes a proton's move to a base. Only places near the reacting sites were searched.", "eV": {"r²SCAN+rVV10": -1.05, "CCSD(T) on a cluster": -0.75, "HSE06-D3(BJ)": -0.95, "rev-vdW-DF2": -0.95, "RPBE": -0.35, "ωB97M-V on a cluster": -0.83}, "agreement": "The slab's 3 methods with dispersion agree on the sign, and span 0.10 eV, or 10% of r²SCAN+rVV10's value. RPBE, without dispersion, has the same sign as r²SCAN+rVV10.", "zero_point_term_to_add_eV": {"r²SCAN+rVV10": 0.14}}, {"quantity": "reaction energy", "definition": "The energy of the products apart less that of the reactants apart. It's negative where the step releases energy. The surface after was relaxed from this path's end, and may not be in its lowest form.", "eV": {"r²SCAN+rVV10": 0.15, "CCSD(T) on a cluster": 0.36, "HSE06-D3(BJ)": 0.23, "rev-vdW-DF2": 0.21, "RPBE": 0.59, "ωB97M-V on a cluster": 0.27}, "agreement": "The slab's 3 methods with dispersion agree on the sign, and span 0.08 eV, or 53% of r²SCAN+rVV10's value. RPBE, without dispersion, has the same sign as r²SCAN+rVV10.", "zero_point_term_to_add_eV": {"r²SCAN+rVV10": 0.12}}, {"quantity": "reaction energy before anything leaves", "definition": "The energy of the path's end less that of the reactants apart.", "eV": {"r²SCAN+rVV10": -0.12, "CCSD(T) on a cluster": 0.16, "HSE06-D3(BJ)": 0.02, "rev-vdW-DF2": -0.02, "RPBE": 0.64, "ωB97M-V on a cluster": 0.06}, "agreement": "The slab's 3 methods with dispersion lie on both sides of zero, and span 0.14 eV, or 117% of r²SCAN+rVV10's value. RPBE, without dispersion, has the opposite sign to r²SCAN+rVV10. CCSD(T) on a cluster has the opposite sign to r²SCAN+rVV10. ωB97M-V on a cluster has the opposite sign to r²SCAN+rVV10.", "zero_point_term_to_add_eV": {"r²SCAN+rVV10": 0.18}}, {"quantity": "desorption energy of what leaves", "definition": "The energy of the products apart less that of the path's end. It includes the surface's relaxation afterwards, and no barrier to it was searched for.", "eV": {"r²SCAN+rVV10": 0.27, "CCSD(T) on a cluster": 0.2, "HSE06-D3(BJ)": 0.21, "rev-vdW-DF2": 0.22, "RPBE": -0.04, "ωB97M-V on a cluster": 0.21}, "agreement": "The slab's 3 methods with dispersion agree on the sign, and span 0.06 eV, or 22% of r²SCAN+rVV10's value. RPBE, without dispersion, has the opposite sign to r²SCAN+rVV10.", "zero_point_term_to_add_eV": {"r²SCAN+rVV10": -0.06}}], "rate_constants": {"about": "log₁₀ of rates in s⁻¹ over one saddle at one site, by harmonic transition-state theory. Each takes its method's energies, and r²SCAN+rVV10's quantum vibrations of the atoms that the zero-point terms cover, with those under 50 cm⁻¹ raised to that. The spread is that of the methods with dispersion. It isn't the whole error, since tunnelling, other paths, anharmonic motion and the other atoms' entropy are left out. None is given where a barrier is too low for the theory, or from a molecule that the method binds by under 3kT. They haven't been checked against measurements, and aren't rates of growth or etching.", "tables": [{"of": "From the adsorbed complex over saddle 2. The molecule can desorb instead, so this doesn't rank gases by how readily they react.", "rates": [{"celsius": 25, "log10_per_second": {"r²SCAN+rVV10": -24.4, "CCSD(T) on a cluster": -26.9, "HSE06-D3(BJ)": -25.9, "rev-vdW-DF2": -24.8, "RPBE": -35.9, "ωB97M-V on a cluster": -25.2}, "spread_in_decades": 2.5}, {"celsius": 250, "log10_per_second": {"r²SCAN+rVV10": -9.1, "CCSD(T) on a cluster": -10.6, "HSE06-D3(BJ)": -10.0, "rev-vdW-DF2": -9.4, "RPBE": -15.7, "ωB97M-V on a cluster": -9.6}, "spread_in_decades": 1.5}, {"celsius": 600, "log10_per_second": {"r²SCAN+rVV10": -1.0, "CCSD(T) on a cluster": -1.9, "HSE06-D3(BJ)": -1.5, "rev-vdW-DF2": -1.1, "RPBE": null, "ωB97M-V on a cluster": -1.3}, "spread_in_decades": 0.9}]}, {"of": "Backwards from the path's end over saddle 2. The molecule can desorb instead, so this doesn't rank gases by how readily they react.", "rates": [{"celsius": 25, "log10_per_second": {"r²SCAN+rVV10": -9.0, "CCSD(T) on a cluster": -11.7, "HSE06-D3(BJ)": -9.8, "rev-vdW-DF2": -9.2, "RPBE": null, "ωB97M-V on a cluster": -10.3}, "spread_in_decades": 2.7}, {"celsius": 250, "log10_per_second": {"r²SCAN+rVV10": -1.1, "CCSD(T) on a cluster": -2.7, "HSE06-D3(BJ)": -1.6, "rev-vdW-DF2": -1.3, "RPBE": null, "ωB97M-V on a cluster": -1.9}, "spread_in_decades": 1.6}]}]}, "notes": ["In the adsorbed complex a proton is already shared or has passed to a base, and no other bond has changed. That is the lowest state found before the highest saddle.", "A separate search over sites and conformers found no product of this equation alone that lies more than 0.05 eV below this path's."], "states": {"about": "All of these are r²SCAN+rVV10's, unless a key names another method. An atom's number is its place in the cell, and a bonded neighbour is any atom within about 1.3 times the sum of the covalent radii, which at a saddle can be a mere contact. Energies count from the surface before the step, with any arriving gas far away. An imaginary wavenumber is from DFT's curvature along a direction that the optimiser's model gave, so its size is roughly a lower limit. Stiff vibrations are the harmonic ones above 1300 cm⁻¹, of the atoms around the reacting bonds alone. A slab's gap and edges are those of the whole thin slab at its k-points, surface states and underside included, so they aren't the material's own. Where a molecule has no bound empty level, its LUMO is a state of its box. The dipole is the whole cell's, and is positive where its positive end is on top. Bader's charges are from VASP's smooth valence density, in basins that critic2 found, and in tests lay up to 0.23 e from those of our DFT code (about 6% of Si's, and 10% of H's). ", "in_order": [{"state": "the surface before the step", "is": "a minimum", "lengths_Å": {"Si85–O77": 1.6}, "bonded_neighbours_Å": {"O77": "Si85 1.60, Si70 1.63", "Si85": "O77 1.60, O78 1.61, Cl145 2.03, Cl144 2.04"}, "bader_charges_e": {"O77": -1.62, "Si85": 3.1}, "gap_eV": {"r²SCAN+rVV10": 6.25, "HSE06-D3(BJ)": 7.43}, "band_edges_from_the_vacuum_eV": {"r²SCAN+rVV10": {"highest_filled": -8.15, "lowest_empty": -1.89}, "HSE06-D3(BJ)": {"highest_filled": -9.07, "lowest_empty": -1.65}}, "dipole_e_Å": -0.06, "angles_deg": {"Si85–O77–Si70": 140}}, {"state": "the first arriving gas", "is": "a molecule of HCl", "lengths_Å": {"Cl146–H147": 1.28}, "stiff_vibrations_per_cm": [2979], "bonded_neighbours_Å": {"Cl146": "H147 1.28", "H147": "Cl146 1.28"}, "bader_charges_e": {"Cl146": -0.3, "H147": 0.3}, "homo_lumo_gap_eV": {"r²SCAN+rVV10": 7.79, "HSE06-D3(BJ)": 8.3}}, {"state": "the second arriving gas", "is": "a molecule of H₂O", "lengths_Å": {"O148–H149": 0.96}, "stiff_vibrations_per_cm": [1629, 3778, 3882], "bonded_neighbours_Å": {"O148": "H149 0.96, H150 0.96", "H149": "O148 0.96"}, "bader_charges_e": {"O148": -1.25, "H149": 0.62}, "homo_lumo_gap_eV": {"r²SCAN+rVV10": 7.19, "HSE06-D3(BJ)": 7.95}}, {"state": "the adsorbed complex", "is": "a minimum off the path, the lowest that was found before the step's heavy atoms react, which may lie at another site", "energy_eV": -1.05, "lengths_Å": {"O148–H147": 1.32, "Cl146–H147": 1.46, "O148–H149": 1.0, "H149–O125": 1.64, "Cl146–H127": 2.21}, "stiff_vibrations_per_cm": [1666, 3141, 3787], "bonded_neighbours_Å": {"O125": "H131 0.98, Si91 1.64", "H127": "O121 0.98", "Cl146": "H147 1.46", "H147": "Cl146 1.46", "O148": "H150 0.96, H149 1.00", "H149": "O148 1.00"}, "bader_charges_e": {"O125": -1.49, "H127": 0.67, "Cl146": -0.6, "H147": 0.52, "O148": -1.27, "H149": 0.7, "sum over the atoms from the gas": 0.01}, "gap_eV": {"r²SCAN+rVV10": 5.77, "HSE06-D3(BJ)": 6.69}, "dipole_e_Å": -0.06}, {"state": "the path's start", "is": "a minimum", "energy_eV": -0.93, "lengths_Å": {"Si85–Cl146": 5.3, "O148–H147": 1.44, "O77–H149": 4.8, "Cl146–H147": 1.4, "O148–H149": 0.99, "Si85–O77": 1.61}}, {"state": "saddle 1", "is": "a saddle", "energy_eV": 0.71, "lengths_Å": {"Si85–Cl146": 2.8, "O148–H147": 1.06, "O77–H149": 3.51, "Cl146–H147": 1.73, "O148–H149": 1.03, "Si85–O77": 1.65}, "angles_deg": {"H147–Cl146–Si85": 94, "O77–Si85–Cl146": 82, "Cl146–H147–O148": 153, "H149–O148–H147": 99, "O148–H149–O77": 96, "Si85–O77–H149": 99}, "stiff_vibrations_per_cm": [1455, 1657, 2239, 2725, 3764], "bonded_neighbours_Å": {"O77": "Si70 1.64, Si85 1.65", "Si85": "O78 1.63, O77 1.65, Cl145 2.03, Cl144 2.15", "Cl146": "none", "H147": "O148 1.06", "O148": "H150 0.97, H149 1.03, H147 1.06", "H149": "O148 1.03"}, "bader_charges_e": {"O77": -1.61, "Si85": 3.02, "Cl146": -0.67, "H147": 0.65, "O148": -1.29, "H149": 0.72}, "gap_eV": {"r²SCAN+rVV10": 4.83, "HSE06-D3(BJ)": 5.73}, "dipole_e_Å": 0.29}, {"state": "intermediate 1", "is": "a minimum", "energy_eV": 0.07, "lengths_Å": {"Si85–Cl146": 2.16, "O148–H147": 0.97, "O77–H149": 3.86, "Cl146–H147": 2.58, "O148–H149": 1.04, "Si85–O77": 1.69}}, {"state": "saddle 2", "is": "a saddle", "energy_eV": 1.04, "lengths_Å": {"Si85–Cl146": 2.12, "O148–H147": 0.97, "O77–H149": 1.24, "Cl146–H147": 3.47, "O148–H149": 1.24, "Si85–O77": 1.84}, "angles_deg": {"H147–Cl146–Si85": 69, "O77–Si85–Cl146": 86, "Cl146–H147–O148": 43, "H149–O148–H147": 108, "O148–H149–O77": 170, "Si85–O77–H149": 97}, "imaginary_wavenumber_per_cm": 614, "stiff_vibrations_per_cm": [1391, 1599, 1681, 3343, 3714], "bonded_neighbours_Å": {"O77": "H149 1.24, Si70 1.67, Si85 1.84", "Si85": "O78 1.62, O77 1.84, Cl145 2.07, Cl146 2.12, Cl144 2.22", "Cl146": "Si85 2.12", "H147": "O148 0.97", "O148": "H147 0.97, H150 0.99, H149 1.24", "H149": "O77 1.24, O148 1.24"}, "bader_charges_e": {"O77": -1.54, "Si85": 3.03, "Cl146": -0.7, "H147": 0.68, "O148": -1.3, "H149": 0.65}, "gap_eV": {"r²SCAN+rVV10": 5.54, "HSE06-D3(BJ)": 6.46}, "dipole_e_Å": -0.08}, {"state": "the path's end", "is": "a minimum", "energy_eV": -0.12, "lengths_Å": {"Si85–Cl146": 2.04, "O148–H147": 0.96, "O77–H149": 0.97, "Cl146–H147": 4.12, "O148–H149": 4.46, "Si85–O77": 3.16}, "stiff_vibrations_per_cm": [1623, 3710, 3745, 3850], "bonded_neighbours_Å": {"O77": "H149 0.97, Si70 1.62", "Si85": "O78 1.59, Cl145 2.01, Cl146 2.04, Cl144 2.04", "Cl146": "Si85 2.04", "H147": "O148 0.96", "O148": "H147 0.96, H150 0.96", "H149": "O77 0.97"}, "bader_charges_e": {"O77": -1.47, "Si85": 3.01, "Cl146": -0.71, "H147": 0.63, "O148": -1.28, "H149": 0.66}, "gap_eV": {"r²SCAN+rVV10": 5.63, "HSE06-D3(BJ)": 6.89}, "dipole_e_Å": 0.09}, {"state": "the surface after the step", "is": "a minimum", "lengths_Å": {"Si85–Cl146": 2.04, "O77–H149": 0.97, "Si85–O77": 3.16}, "stiff_vibrations_per_cm": [3716], "bonded_neighbours_Å": {"O77": "H149 0.97, Si70 1.62", "Si85": "O78 1.59, Cl145 2.02, Cl144 2.04, Cl146 2.04", "Cl146": "Si85 2.04", "H149": "O77 0.97"}, "bader_charges_e": {"O77": -1.48, "Si85": 3.01, "Cl146": -0.72, "H149": 0.67}, "gap_eV": {"r²SCAN+rVV10": 6.32, "HSE06-D3(BJ)": 7.48}, "band_edges_from_the_vacuum_eV": {"r²SCAN+rVV10": {"highest_filled": -8.04, "lowest_empty": -1.72}, "HSE06-D3(BJ)": {"highest_filled": -8.95, "lowest_empty": -1.47}}, "dipole_e_Å": 0.1}, {"state": "the leaving gas", "is": "a molecule of H₂O", "lengths_Å": {"O148–H147": 0.96}, "stiff_vibrations_per_cm": [1634, 3784, 3887], "bonded_neighbours_Å": {"H147": "O148 0.96", "O148": "H150 0.96, H147 0.96"}, "bader_charges_e": {"H147": 0.61, "O148": -1.24}, "homo_lumo_gap_eV": {"r²SCAN+rVV10": 7.2, "HSE06-D3(BJ)": 7.96}}]}, "structures": {"about": "Positions in Å of the reacting groups and the atoms that hold them, with the vacuum along +z. The minima and saddles are r²SCAN+rVV10's. The slab is periodic in its plane, so two bonded atoms may be printed a cell apart.", "the path's start": "Si70 -5.96 9.02 12.51; O77 -4.94 10.16 13.06; O78 -2.73 11.31 13.80; Si85 -3.99 10.46 14.32; Cl144 -5.02 11.33 15.81; Cl145 -3.23 8.79 15.19; Cl146 -6.51 13.94 17.41; H147 -7.07 12.66 17.56; O148 -7.66 11.36 17.69; H149 -7.84 11.04 16.78; H150 -8.53 11.49 18.10", "saddle 1": "Si70 -5.99 9.11 12.67; O77 -5.17 10.30 13.45; O78 -2.74 10.72 13.28; Si85 -3.85 10.43 14.43; Cl144 -2.70 11.49 15.91; Cl145 -3.68 8.60 15.29; Cl146 -5.71 11.67 16.11; H147 -6.36 10.18 16.70; O148 -6.97 9.31 16.60; H149 -7.62 9.65 15.88; H150 -7.48 9.10 17.40", "saddle 2": "Si70 -5.96 8.93 12.69; O77 -5.36 9.88 13.93; O78 -3.19 10.96 13.38; Si85 -3.89 10.58 14.79; Cl144 -2.30 11.54 16.02; Cl145 -3.33 8.72 15.50; Cl146 -5.30 11.62 15.99; H147 -5.75 8.18 16.20; O148 -6.29 8.96 16.02; H149 -5.93 9.43 14.93; H150 -7.24 8.67 15.97", "the path's end": "Si70 -6.00 9.06 12.47; O77 -5.09 10.33 12.90; O78 -2.68 11.28 13.91; Si85 -3.17 10.84 15.36; Cl144 -2.06 11.78 16.79; Cl145 -2.96 8.85 15.60; Cl146 -5.10 11.26 15.84; H147 -5.64 7.42 17.23; O148 -6.03 8.28 17.05; H149 -5.56 10.94 13.50; H150 -6.98 8.11 16.99"}, "notes_on_the_results": {"doubts": ["Another proposed path, which might be lower, came to nothing in DFT. It reacted in another way first."]}, "run_times": ["search for the lowest product with the learned potential PET-MAD and D3(BJ), 2 runs (147 to 150 atoms): 540 to 723 s each on 16 vCPUs (AMD EPYC, Intel Xeon).", "search for the step's paths with the learned potential PET-MAD and D3(BJ) (150 atoms): 11,061 s on 16 vCPUs (AMD EPYC).", "starts for a second search with the learned potential PET-MAD and D3(BJ) (150 atoms): 435 s on 8 vCPUs (AMD EPYC).", "searches for saddles and their ends with a learned potential, and not DFT (150 atoms): 210 s on one shared H100.", "first guesses at the step's saddles with the learned potential PET-MAD and D3(BJ) (147 atoms): 383 s on 16 vCPUs (AMD EPYC).", "relaxations with a learned potential, and not DFT (147 atoms): 37 s on one shared H100.", "checks of the proposed structures with the learned potential PET-MAD and D3(BJ) (147 atoms): 33 s on 8 vCPUs (AMD EPYC).", "search for adsorbed complexes with the learned potential PET-MAD and D3(BJ), 2 runs (150 atoms): 1,229 to 1,439 s each on 16 vCPUs (AMD EPYC).", "single points of a molecule or a capped cluster in HSE06-D3(BJ), ωB97M-V, r²SCAN+rVV10, in a triple-zeta basis, in PySCF, 9 runs (2 to 15 atoms): 6 to 140 s each on 8 vCPUs (AMD EPYC).", "CCSD(T) of a molecule or a capped cluster in a triple-zeta basis, with MP2 in a quadruple-zeta one, in PySCF, 4 runs (2 to 10 atoms): 6 to 137 s each on 8 vCPUs (AMD EPYC, Intel Xeon).", "CCSD(T) of a molecule or a capped cluster in a triple-zeta basis, with MP2 in a quadruple-zeta one, in PySCF, 5 runs (12 to 15 atoms): 160 to 492 s each on 16 vCPUs (AMD EPYC, Intel Xeon)."]}